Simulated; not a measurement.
{"formula": "KSr2TaO5", "space_group": "Immm", "property": "Bader charges", "method": {"name": "r²SCAN, with Bader's analysis of the density", "program": "our DFT code", "known_error": "In our tests on over 100 crystals, our DFT code's and VASP's mean charges of an element differed by 0.01 e in the median, and by about 0.3 e at most, in perchlorates, where our DFT code's match a calculation with all the electrons."}, "notes": ["A Bader charge is not an oxidation state: in a salt it's usually smaller, and in an alloy it also counts how the atoms share the space.", "Our own script averages the atoms' charges, and gives any maximum of the density on a bond between two like atoms of a non-metal or metalloid to those atoms.", "The values leave out spin–orbit coupling.", "The remaining notes are on the crystal's structure and ground state.", "In a wide-gap oxide of Ti, V, Nb, Ta, Mo or W, the gap in r²SCAN is typically 0 to 15% below the measured edge of absorption, by our tests."], "values": {"mean_charges_e": {"K": 0.85, "Sr": 1.58, "Ta": 2.97, "O": -1.4}, "mean_basin_volumes_Å3": {"K": 19.9, "Sr": 17.3, "Ta": 8.9, "O": 15.8}}, "structure": {"cell": {"a": 3.993, "b": 6.188, "c": 11.526}, "sites": [["K", "2a", 0, 0, 0], ["Sr", "4j", 0.5, 0, 0.2766], ["Ta", "2c", 0.5, 0.5, 0], ["O", "2d", 0.5, 0, 0.5], ["O", "8l", 0, 0.2179, 0.3721]], "relaxed_in": "r²SCAN", "starting_structure": "a calculated one from the Alexandria database"}, "ground_state": {"method": "r²SCAN", "program": "our DFT code", "energy_above_hull_meV_per_atom": 4, "magnetic_order": "none"}, "run_times": {"this_property": ["Our DFT code, r²SCAN single point with Bader charges (9 atoms, 300 k-points): 13 s on 4 vCPUs (Intel Xeon)."]}}